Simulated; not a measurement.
{"formula": "C6H11N3O6", "space_group": "P-1", "property": "relaxed structure and formation energy", "method": {"name": "r²SCAN+rVV10", "program": "dft", "known_error": "On molecular and organic crystals with hydrogen in our tests, none with a Hubbard U, it put 14 formation energies 0.1 eV per atom below their measured enthalpies, and made volumes 5% too small, on average. Its competing phases and elements may have used any of our builds. Put on one zero, their energies agreed within 0.13 meV per atom in nine of ten, but about one magnetic run in fifty ended in another state."}, "notes": ["The hull is built from a list of measured and predicted phases of these elements, in the same method. Most of those were relaxed by a learned potential and then loosely by DFT, which in a few left the potential's cell as it was.", "The formation energy leaves out zero-point energy, which matters with so much hydrogen.", "The cohesive energy is relative to free atoms, and not to free molecules.", "An organic compound can lie far above the hull and still keep, since its bonds change only over high barriers.", "The groups are judged by their atoms' distances, and leave out bonds to metals.", "A label such as C1 counts that element's sites, in the structure's order.", "The formation energy is relative to graphite, H₂ molecules, O₂ molecules and N₂ molecules.", "Our list of phases has no other structure of this formula, so none was compared.", "In a crystal of molecules, the gap in r²SCAN+rVV10 was typically 35 to 45% narrower than by G₀W₀ in our tests."], "values": {"formation_energy_eV_per_atom": -0.439, "energy_above_hull_meV_per_atom": 327, "cohesive_energy_eV_per_atom": 4.42, "band_gap_eV": 3.22, "gap_is_direct": true, "least_direct_gap_eV": 3.22, "density_g_per_cm3": 1.63, "volume_Å3_per_atom": 8.66, "magnetic_order": "none", "covalent_groups_of_non_metals_per_formula_unit": {"C6H9N2O2": 1, "H2O": 1, "NO3": 1}, "dimensions_of_bonding": 0, "is_polar": false, "nearest_neighbours_Å": {"H–O": 0.97, "C–H": 1.08, "C–O": 1.22, "O–N": 1.24, "C–N": 1.35}, "neighbours": {"C1": "2 N at 1.35 Å and 1 C at 1.47 Å", "C2 and C6": "1 H at 1.08 Å, 1 N at 1.36 Å and 1 C at 1.37 Å (N–C–C 107°)", "C3 and C5": "3 H at 1.08 to 1.09 Å and 1 N at 1.46 Å", "C4": "2 O at 1.22 and 1.30 Å (126° apart) and 1 C at 1.47 Å", "H1, H2, H4, H5, H6, H8, H9 and H10": "1 C at 1.08 to 1.09 Å", "H3": "1 O at 0.99 Å, facing 1 O at 1.68 Å (O–H···O 166°)", "H7": "1 O at 0.97 Å, facing 1 O at 1.80 Å (O–H···O 167°)", "H11": "1 O at 1.05 Å, facing 1 O at 1.45 Å (O–H···O 172°)", "O1, O3 and O5": "1 N at 1.24 to 1.27 Å", "O2": "1 C at 1.22 Å", "O4": "2 H at 0.97 and 0.99 Å (108° apart)", "O6": "1 H at 1.05 Å and 1 C at 1.30 Å", "N1 and N2": "3 C at 1.35 to 1.46 Å", "N3": "3 O (1 at 1.24, 1 at 1.25 and 1 at 1.27 Å)"}, "lowest_mixture_of_other_formulas": [{"formula": "NH4HCO3", "space_group": "Pccn", "share_of_atoms": 0.673, "formation_energy_eV_per_atom": -0.965, "structure_is_from": "the Materials Project"}, {"formula": "NH4CH2O2N", "space_group": "Ibam", "share_of_atoms": 0.159, "formation_energy_eV_per_atom": -0.731, "structure_is_from": "the Materials Project"}, {"formula": "C", "share_of_atoms": 0.149}, {"formula": "N2", "space_group": "P4_2/mnm", "share_of_atoms": 0.019, "formation_energy_eV_per_atom": -0.047, "structure_is_from": "the Materials Project"}], "energy_above_that_mixture_meV_per_atom": 327}, "measured": ["Measured at 173 K: a = 6.430 Å, b = 6.715 Å, c = 11.544 Å, α = 87.49°, β = 80.11° and γ = 80.82° (Smiglak et al., Green Chemistry, 2007; COD 7202474). The relaxed volume is 7.1% smaller. In the measured cell, the relaxed fractional coordinates put every atom but H within 0.17 Å of its measured place, and every H within 0.37 Å. A measured place of H is often rough, above all where it was found with X-rays, which hardly see H and put it too near the atom that it is bonded to.", "Measured: volume 9.32 Å³/atom (173 K, diffraction)."], "structure": {"cell": {"a": 6.278, "b": 6.444, "c": 11.44, "alpha": 88.44, "beta": 79.07, "gamma": 82.27}, "sites": [["C", "2i", 0.0608, 0.2193, 0.2523], ["C", "2i", 0.1314, 0.6764, 0.8864], ["C", "2i", 0.224, 0.6657, 0.5664], ["C", "2i", 0.2347, 0.1284, 0.3158], ["C", "2i", 0.2484, 0.1544, 0.0385], ["C", "2i", 0.2605, 0.6276, 0.7779], ["H", "2i", 0.1524, 0.5403, 0.5328], ["H", "2i", 0.1669, 0.6537, 0.975], ["H", "2i", 0.175, 0.1921, 0.6972], ["H", "2i", 0.1845, 0.8091, 0.5187], ["H", "2i", 0.1926, 0.1896, 0.9549], ["H", "2i", 0.2905, -0.0135, 0.0485], ["H", "2i", 0.2996, 0.1419, 0.565], ["H", "2i", 0.4003, 0.625, 0.5559], ["H", "2i", 0.426, 0.5501, 0.7549], ["H", "2i", 0.3876, 0.2358, 0.0426], ["H", "2i", 0.4825, 0.0424, 0.7022], ["O", "2i", 0.0359, 0.7788, 0.1872], ["O", "2i", 0.2096, 0.1452, 0.4241], ["O", "2i", 0.2249, 0.6089, 0.3088], ["O", "2i", 0.3211, 0.1674, 0.6451], ["O", "2i", 0.3515, 0.6023, 0.1182], ["O", "2i", 0.4068, 0.0323, 0.247], ["N", "2i", 0.0664, 0.2299, 0.1338], ["N", "2i", 0.1397, 0.6929, 0.6937], ["N", "2i", 0.2062, 0.6618, 0.2054]], "relaxed_in": "r²SCAN+rVV10", "before_relaxation": {"source": "a measured one from the Crystallography Open Database", "space_group": "P-1", "cell": {"a": 6.43, "b": 6.715, "c": 11.544, "alpha": 87.49, "beta": 80.11, "gamma": 80.82}, "sites": [["C", "2i", 0.0654, 0.2209, 0.2506], ["C", "2i", 0.1263, 0.677, 0.8873], ["C", "2i", 0.2106, 0.6599, 0.5721], ["C", "2i", 0.2381, 0.1294, 0.3157], ["C", "2i", 0.2472, 0.1542, 0.0402], ["C", "2i", 0.2486, 0.6271, 0.7836], ["H", "2i", 0.148, 0.562, 0.546], ["H", "2i", 0.153, 0.658, 0.96], ["H", "2i", 0.194, 0.172, 0.691], ["H", "2i", 0.194, 0.802, 0.529], ["H", "2i", 0.202, 0.175, 0.968], ["H", "2i", 0.289, 0.016, 0.051], ["H", "2i", 0.293, 0.131, 0.569], ["H", "2i", 0.351, 0.603, 0.566], ["H", "2i", 0.379, 0.565, 0.769], ["H", "2i", 0.385, 0.239, 0.046], ["H", "2i", 0.48, 0.027, 0.701], ["O", "2i", 0.0426, 0.7807, 0.1892], ["O", "2i", 0.2138, 0.1371, 0.4215], ["O", "2i", 0.2267, 0.6043, 0.3092], ["O", "2i", 0.308, 0.1486, 0.6473], ["O", "2i", 0.3466, 0.6025, 0.1219], ["O", "2i", 0.4075, 0.0417, 0.248], ["N", "2i", 0.0688, 0.2286, 0.1335], ["N", "2i", 0.1295, 0.6903, 0.6983], ["N", "2i", 0.2068, 0.6605, 0.2075]]}}, "notes_on_the_results": {"notes": ["DFT reaches this structure both by itself and after a learned potential has taken the relaxation's first steps. No distortion of lower symmetry was looked for, except any that an order of spins or orbitals brings, so the crystal may be unstable against one.", "Its volume ends 7% smaller than in the measured structure from which it began. The calculation leaves out thermal and zero-point expansion.", "The strongest bonds, judged by their lengths, form separate C₆H₉O₂N₂, NO₃ and H₂O groups, and the shortest contact between those is H–O at 1.45 Å. Between atoms other than H it is O–O at 2.49 Å.", "The relaxed crystal is itself among the listed phases, and the Materials Project or the COD lists a sample in its space group.", "No moments survive from a start with parallel spins.", "The band gap is direct, at the zone-boundary point k = (0.5, 0, 0.5). Here k is in the reciprocal axes of the conventional cell."]}, "run_times": {"relaxation_and_ground_state": ["The learned potential PET-MAD, first guess at the structure, which DFT may not use (52 atoms): 40 s on 4 vCPUs (AMD EPYC).", "r²SCAN+rVV10 single point, 2 runs (52 atoms, 24 k-points, spin-polarised): 11 to 12 s each on 16 vCPUs (AMD EPYC).", "r²SCAN+rVV10 relaxation, 4 runs (52 atoms): from 10 s (24 k-points, 2 steps) to 25 s (24 k-points, 13 steps) on 16 vCPUs (AMD EPYC), summing to 73 s.", "r²SCAN+rVV10 single point with band energies, 3 runs (52 atoms, 24 k-points): from 11 s (bands at 24 k-points) to 20 s (bands at 107 k-points) on 16 vCPUs (AMD EPYC), summing to 43 s.", "Together these used 40 vCPU-minutes."]}}